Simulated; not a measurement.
{"formula": "Sc2AlF9", "space_group": "P-3m1", "property": "Seebeck coefficient against doping and temperature", "of": {"carriers": "electrons"}, "method": {"name": "Boltzmann equation at a constant relaxation time, on r²SCAN's bands with spin–orbit coupling", "program": "The DFT code and BoltzTraP2 26.3.1", "known_error": "In our only tests with gaps over 1 eV in r²SCAN, on three oxides and TiCoSb, whose gaps reach 2.2 eV, it fell short of all 14 measured coefficients, typically by a third."}, "notes": ["BoltzTraP2 interpolated the bands from 207 k-points that symmetry leaves distinct, and misses further points near the edges by about 1 meV.", "Each mass is that of one parabolic band with as many electrons and the same conductivity or Seebeck coefficient.", "The values without an axis are for grains of all orientations side by side.", "While one sign of carrier conducts, the coefficient depends on how the relaxation time changes with energy, and not on its length. The second set of values has scattering in proportion to the density of states, which in doped crystals missed measurements by more, nearly always falling short, and sometimes had the wrong sign.", "Doping only moves the Fermi level in the static crystal's bands, which is crude at 10²¹ per cm³. Phonon drag and polarons are left out, and whether the crystal can be so doped or so heated isn't calculated.", "The remaining notes are on the crystal's structure and ground state.", "The gap of a halide in r²SCAN is typically 25 to 35% too narrow, by our tests."], "caution": "Some of these results are doubtful; see the notes after them.", "structure": {"cell": {"a": 5.486, "c": 6.748}, "sites": [["Sc", "2d", "1/3", "2/3", 0.3188], ["Al", "1a", 0, 0, 0], ["F", "3f", 0.5, 0, 0.5], ["F", "6i", 0.1561, 0.8439, 0.1531]], "relaxed_in": "r²SCAN", "starting_structure": "a calculated one, made by putting other elements into a structure from the Materials Project or the Crystallography Open Database and relaxing it with the learned potential PET-OMat"}, "values": {"net_doping_per_cm3": [1e+18, 1e+19, 1e+20, 1e+21], "seebeck_coefficient_microvolt_per_K": {"300 K": [-828, -630, -432, -235], "600 K": [-880, -682, -483, -285], "900 K": [-902, -704, -505, -306]}, "seebeck_coefficient_with_scattering_by_density_of_states_microvolt_per_K": {"300 K": [-789, -591, -395, -214], "600 K": [-889, -691, -493, -297], "900 K": [-920, -721, -523, -324]}, "seebeck_coefficient_by_axis_microvolt_per_K": {"a": {"300 K": [-836, -637, -439, -243], "600 K": [-887, -688, -490, -291], "900 K": [-907, -709, -510, -311]}, "c": {"300 K": [-791, -592, -394, -194], "600 K": [-828, -629, -431, -230], "900 K": [-850, -651, -452, -252]}}, "conductivity_over_relaxation_time_1e18_per_ohm_m_s": {"300 K": [0.0054, 0.054, 0.54, 5.2], "600 K": [0.0045, 0.045, 0.45, 4.5], "900 K": [0.004, 0.04, 0.4, 4.0]}, "conductivity_over_relaxation_time_by_axis_1e18_per_ohm_m_s": {"a": {"300 K": [0.0068, 0.068, 0.67, 6.7], "600 K": [0.006, 0.06, 0.6, 6.0], "900 K": [0.0055, 0.055, 0.55, 5.5]}, "c": {"300 K": [0.0026, 0.026, 0.26, 2.4], "600 K": [0.0015, 0.015, 0.15, 1.4], "900 K": [0.0011, 0.011, 0.1, 0.99]}}, "fermi_level_above_the_conduction_band_bottom_eV": {"300 K": [-0.18, -0.12, -0.06, 0.0], "600 K": [-0.42, -0.3, -0.18, -0.06], "900 K": [-0.67, -0.49, -0.31, -0.13]}, "conductivity_mass_in_electron_masses": {"300 K": [5.2, 5.2, 5.3, 5.4], "600 K": [6.2, 6.2, 6.2, 6.3], "900 K": [7.0, 7.0, 7.0, 7.1]}, "seebeck_mass_in_electron_masses": {"300 K": [13, 13, 13, 13], "600 K": [10, 10, 10, 9.7], "900 K": [7.9, 7.9, 7.9, 7.7]}, "highest_power_factor_over_relaxation_time_1e10_W_per_m_K2_s": {"300 K": 29, "600 K": 36, "900 K": 37}, "doping_at_that_power_factor_per_cm3": {"300 K": 1e+21, "600 K": 1e+21, "900 K": 1e+21}, "seebeck_coefficient_at_that_power_factor_microvolt_per_K": {"300 K": -235, "600 K": -285, "900 K": -306}, "gap_of_these_bands_eV": 7.12}, "ground_state": {"method": "r²SCAN", "program": "dft", "energy_above_hull_meV_per_atom": 6, "magnetic_order": "none"}, "notes_on_the_results": {"notes": ["The electrons are so heavy that they may hop rather than move in bands, which the calculation assumes.", "The bands have a gap of 7.12 eV, against a gap of 7.14 eV without spin–orbit coupling.", "Within 0.3 eV of their bottom, the conduction bands have minima at Γ (one valley, shared by 2 bands) and at Γ (one valley, 0.03 eV higher).", "The highest power factor is sought among the dopings of 10¹⁷ to 10²¹ per cm³ that give the coefficient the carriers' own sign, and leave the Fermi level within 0.5 eV of the gap. At 300, 600 and 900 K it is still rising at one of those limits."]}, "run_times": {"this_property": ["r²SCAN+SOC single point with band energies, 2 runs (12 atoms, 72 k-points): 9 s (bands at 38 k-points) and 29 s (bands at 209 k-points) on 16 vCPUs (AMD EPYC).", "BoltzTraP2, band interpolation and Boltzmann transport (12 atoms, 20 bands, 207 irreducible k-points): 7 s on 4 vCPUs (Intel Xeon).", "BoltzTraP2, band interpolation and search for valleys (12 atoms, 20 bands, 207 irreducible k-points): 2 s on 4 vCPUs (Intel Xeon).", "Together these used 11 vCPU-minutes."]}}